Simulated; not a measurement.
{"property": "XPS core-level shifts at a defect", "host": "zinc-blende AlAs", "formula": "AlAs", "space_group": "F-43m", "defect": "Se on a site of As", "symbol": "Se_As(+1)", "charge": 1, "series": ["Core-level shifts of the host's atoms around a guest on a site of As in zinc-blende AlAs"], "method": "Every value is calculated by DFT, and not measured, in the plane-wave PAW program VASP 6.6.1. The cell has 216 sites, on a lattice from r²SCAN in our DFT code, with one mean-value k-point, a cutoff of 320 eV and the PAW files Al_GW, As_GW and Se_GW. The start is the lowest state of this charge in an earlier search of many sites, shapes and spins, in r²SCAN and HSE06. Its relaxation is in the meta-GGA r²SCAN, as a closed shell. That state's bonds, charges and core levels are used to choose at most three atoms, within 5.5 Å of the defect. On that structure, r²SCAN, the screened hybrid HSE06 and the GGA PBEsol give each one's binding energy as the difference of two total energies (ΔSCF), without and with a whole core hole. Its electron leaves the cell, the valence electrons relax, and the atoms and the other core electrons are held. The hole has no spin, and there is no spin–orbit coupling. Such an energy holds a constant of the PAW file, so only its shift is given, from a reference in the same supercell. Our own code aligns each cell with the perfect one by its far atoms' core levels, and takes out the potential of a charged defect's images, as Kumagai and Oba's point charges (Phys. Rev. B 89, 195205) in the crystal's calculated static permittivity. Bader charges are from critic2, with the smooth valence density summed in the whole density's basins, so they can differ from all-electron ones. The warm-ups start from neutral atoms' density, which in a charged cell draws a harmless warning from VASP's mixer (BRMIX).", "definitions": "A positive shift is to a higher binding energy. It's that between two peaks of one sample, with one Fermi level, in the limit of few defects. A defect that moves the Fermi level also moves all the peaks together, which isn't counted. A charged defect's own potential is counted, with no screening by free carriers or by a nearby defect of the other sign. The initial-state part is from the Kohn–Sham core level in the ground state, and the screening part is the rest, which is negative where the electrons screen the hole better than at the reference. The final state is the one that an SCF with a closed shell reached, and there are no satellites, widths or intensities. Few atoms lie beside a dilute defect, so a shift doesn't show that its peak could be seen. A small v is a vacancy.", "lab_check": "This method missed its lab check, whose mark was a mean miss of 25%. On 36 shifts of a host's atom with one or two known bonds changed, r²SCAN's mean miss was 0.63 eV, or 56% of the measured shifts' mean size (59% in HSE06 and 52% in PBEsol). Of the 34 that were measured at 0.3 eV or more, it gave 33 the right sign and 1 almost no shift, but it gave the smaller shift of Si–H in silicon the wrong sign. All are lines of O, C, Si, Ge or As, so no metal's line was checked, and none was measured at a lone defect in a bulk crystal. They are of the same bond at a surface, at an interface or in a film, where its strain, screening and charge differ. Our shift was too large in 13 of the 14 where our defect was charged (mostly O–H), and too small in 15 of the 22 where it was neutral. On 6 shifts between two forms of a guest, mostly in heavily doped or implanted samples, r²SCAN's mean miss was 2.55 eV (89%), with every sign right. Most of that miss is from two shifts in SiO₂ between forms of opposite charge, which it made about 2.5 times too large.", "known_error": "In our tests in r²SCAN, a cell about twice as large moved 35 shifts at 16 charged defects by a mean 0.02 eV (1.5% of their mean size) and at most 0.08, and 12 shifts at 6 neutral ones by a mean 0.04 eV (6%) and at most 0.15, at a deep defect in silicon. A cutoff of 600 eV with harder PAW files for the light elements moved 20 shifts by a mean 0.01 eV (0.7%). Like atoms' core levels in the perfect cells differ by up to 0.04 eV, and mostly by under 0.01, so a shift of under 0.1 eV means little. Searching 47 defects again, with three times the random moves, found a state that was over 0.1 eV lower at 5 of their 154 stable charges (3%), all in oxides.", "notes": ["Se's own line isn't given, as this defect is the reference for Se's other forms in this crystal.", "With one k-point, atoms that should be alike beside a deep defect in silicon can differ in their places and shifts, and the most shifted of them is the one given. This host has shown the same error.", "In our tests on a few gas molecules, the frozen core of this PAW file for Al put two Al 2p shifts a mean 0.15 eV (12%) off all-electron ΔSCF's in PySCF.", "This PAW file for As freezes the shallow 3d shell that holds the hole, which can put its shifts off, above all beside O or F. "], "lines": [{"line": "Al 2p", "atom": "Al4", "which": "the Al whose bonds the defect changes most, or one of several such, which is on or near a site of its own, 2.6 Å from the nearest part of the defect", "neighbours_in_r²SCAN": "3 As at 2.44 Å and 1 Se at 2.55 Å", "Bader_charge_in_r²SCAN_e": 2.0, "against": "the line of Al in the perfect crystal", "shift_eV": {"r²SCAN": 0.78, "HSE06": 0.79, "PBEsol": 0.71}, "agreement_between_methods": "The three methods agree on the sign. They span 0.08 eV, or 11% of their mean size.", "parts_in_r²SCAN_eV": {"initial_state": 0.74, "screening": 0.04}, "alignment_and_images_included_in_r²SCAN_eV": 0.23, "reference_sites_in_r²SCAN": [{"neighbours": "4 As at 2.46 Å", "Bader_charge_e": 1.99}]}, {"line": "As 3d", "atom": "As17", "which": "of the As at and around the defect, the one with the largest initial-state shift, which is on or near a site of its own, 4.0 Å from the nearest part of the defect", "neighbours_in_r²SCAN": "4 Al at 2.44 to 2.47 Å", "Bader_charge_in_r²SCAN_e": -1.99, "against": "the line of As in the perfect crystal", "shift_eV": {"r²SCAN": 0.37, "HSE06": 0.36, "PBEsol": 0.34}, "agreement_between_methods": "The three methods agree on the sign. They span 0.03 eV, or 8% of their mean size.", "parts_in_r²SCAN_eV": {"initial_state": 0.36, "screening": 0.01}, "alignment_and_images_included_in_r²SCAN_eV": 0.22, "reference_sites_in_r²SCAN": [{"neighbours": "4 Al at 2.46 Å", "Bader_charge_e": -1.99}]}], "structure_in_r²SCAN": {"shape": "One Se lies on a 4-fold site of As, with 4 Al at 2.55 Å.", "largest_force_eV_per_Å": 0.02, "triplet_above_the_closed_shell_at_this_structure_and_k_point_eV": 2.06, "nearest_and_most_shifted_atoms": {"columns": "atom, x, y and z (Å from the defect's middle), Bader charge (e), and initial-state shift (eV; Al 2p and As 3d) from its own site in the perfect crystal, or for one of the defect's own atoms from its reference", "rows": ["Se1 0.000 0.000 0.000 -1.54 –", "Al2 1.474 -1.474 1.475 +2.00 +0.74", "Al3 -1.475 1.474 1.474 +2.00 +0.74", "Al4 -1.475 -1.474 -1.474 +2.00 +0.74", "Al5 1.474 1.475 -1.475 +2.00 +0.74", "As6 2.839 -0.014 -2.838 -1.99 +0.36", "As7 2.839 2.839 0.014 -1.99 +0.36", "As8 0.013 -2.839 -2.838 -1.99 +0.36", "As9 0.013 2.839 2.839 -1.99 +0.36", "As10 2.839 0.013 2.839 -1.99 +0.36", "As11 -0.015 2.839 -2.839 -1.99 +0.36", "As12 2.839 -2.840 -0.013 -1.99 +0.36", "As13 -2.840 -2.839 0.016 -1.99 +0.36", "As14 -2.840 -0.015 2.840 -1.99 +0.36", "As15 -0.015 -2.840 2.840 -1.99 +0.36", "As16 -2.840 2.840 -0.014 -1.99 +0.36", "As17 -2.840 0.014 -2.839 -1.99 +0.36"]}, "primitive_cell_Å": ["2.8394 -2.8394 0.0000", "-2.8394 0.0000 -2.8393", "2.8394 2.8394 0.0000"], "supercell_matrix": [[-3, -6, -3], [-3, 0, 3], [-3, 0, -3]], "nearest_image_Å": 17}, "run_times": ["r²SCAN relaxation in VASP, with core levels and a triplet's single point (216 atoms): 1,194 s on 16 vCPUs (AMD EPYC).", "r²SCAN relaxation of the perfect cell in VASP, with core levels (216 atoms): 472 s on 16 vCPUs (AMD EPYC).", "r²SCAN single point in VASP, and its Bader charges in critic2, 2 runs (216 atoms): 317 to 436 s each on 16 vCPUs (AMD EPYC).", "r²SCAN single points without a core hole and with each, in VASP, from a semilocal warm-up, 3 runs (216 atoms): 641 to 952 s each on 16 vCPUs (AMD EPYC).", "HSE06 single point without a core hole, in VASP, from a semilocal warm-up, 2 runs (216 atoms): 947 to 1,132 s each on 16 vCPUs (AMD EPYC, Intel Xeon).", "HSE06 single point with a core hole, in VASP, from a semilocal warm-up, 4 runs (216 atoms): 1,344 to 1,848 s each on 16 vCPUs (AMD EPYC, Intel Xeon).", "PBEsol single points without a core hole and with each, in VASP, from a semilocal warm-up, 3 runs (216 atoms): 235 to 598 s each on 16 vCPUs (AMD EPYC).", "PBEsol single point without a core hole, in VASP, from a semilocal warm-up (216 atoms): 310 s on 16 vCPUs (AMD EPYC)."]}